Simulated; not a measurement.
{"material": "amorphous SiO₂/largely crystalline HfO₂ with an oxide layer of 50% Lu and 50% Nb, at 3.6×10¹⁴ cations/cm²", "family": "thinner and thicker dipole layers between amorphous silica and largely crystalline hafnia", "design": {"dopant": "Lu", "codopant": "Nb", "share": 50, "cations": 4}, "added_cations_1e14_per_cm2": {"Lu": 1.81, "Nb": 1.81}, "method": "Learned potentials made this structure. NEP89 quenched the two films, and PET-MAD relaxed them, and then, with every mass set to 25 u, melted the middle of the stack at 5000 K, held it at 3200 K for 4.5 ps, cooled it to 1400 K in 9 ps and then to 100 K, and relaxed it. r²SCAN at 500 eV (PAW, Γ point, dipole correction) then relaxed it for up to 12 steps, towards 0.12 eV/Å. Atoms tagged 0 stayed where the potentials put them, and those tagged 2 moved as one body. The undoped stacks' and crystalline oxides' values were calculated beforehand in the DFT code, with the same PAW files. A threshold shift is the vacuum step of a blank, which is the same stack with a layer of HfO₂, less this stack's. The blank's layer has as many cations as this one. What HSE06 adds to the blank is taken from a blank with eight. No cell was tested for whether bonds still join the silica to the hafnia.", "check_against_measurements": "At this dose the method failed its check. With La, Al and Y, mean shifts from the blank were 0.165 V off, where predicting no shift gives 0.166, though the three came out in the measured order. From the stack with no layer, which wasn't the check's zero, they were 0.05 V off. The measured values were interpolated or scaled from other doses, and the other elements and quantities are unchecked at this one. No measured shift was compared for Lu. No measured shift was compared for Nb.", "limits": "There is no silicon channel, gate metal or fixed charge, and the layer was put at the interface by hand. The potentials have no explicit long-range electrostatics. PET-MAD's energies favour large dipoles more than r²SCAN's do, so it probably exaggerates differences between layers. The slab's free faces can set its gap. The melt's height is fixed by an assumed volume for each oxide, which the added thickness mostly repeats.", "note": "This is one small glass. Its step scatters from glass to glass by 0.6 to 1.2 V, depending on the layer, so only the mean of many is a prediction. A state's shares are as the DFT code divides it among the atoms, and another division would give other shares.", "zero_of_the_shifts": "The blank only adds HfO₂ to HfO₂, which should shift nothing, yet its vacuum step lies 0.21 ± 0.05 V from that of the stack with no layer, for an unknown cause. So the zero of these shifts is unsure by about that much, and those from the blank were mostly more negative than the measured ones. This layer's mean shift is negative from the blank and positive from the stack with no layer, so the calculation doesn't show which way it moves a threshold.", "threshold_shift_of_all_cells_V": {"mean": -0.045, "standard_error": 0.076, "cells": 127, "mean_from_the_stack_with_no_layer": 0.175}, "r2SCAN": {"vacuum_step_hafnia_less_silica_eV": -1.604, "slab_gap_eV": 3.601, "highest_filled_state_shares": {"O": 0.89, "Si": 0.03, "Hf": 0.01, "Nb": 0.0, "Lu": 0.08}, "lowest_empty_state_shares": {"O": 0.33, "Si": 0.01, "Hf": 0.04, "Nb": 0.61, "Lu": 0.01}, "threshold_shift_V": 0.94, "largest_force_left_eV_per_angstrom": 0.072, "dopants": {"Lu": {"effective_coordination_number": 5.59, "oxygen_bond_angstrom": 2.215, "share_of_its_oxygens_on_Si": 0.58, "share_of_its_oxygens_on_Hf": 0.5}, "Nb": {"effective_coordination_number": 4.52, "oxygen_bond_angstrom": 1.913, "share_of_its_oxygens_on_Si": 0.56, "share_of_its_oxygens_on_Hf": 0.33}}, "Si_O_Si_bridges": 42, "oxygens_on_one_Si": 12, "O_O_bonds": 0}, "structure_from_the_learned_potentials": {"cell_angstrom": [10.5, 10.5, 28.0], "elements": "O Si Si O Si Si O O O O O O O O Si Si O Si O O Si O Si O O O O O O O O O Si Si Si Si O Si O O O O O O O O O Si Si Si O O Si O Si Si Si O O Si O Si O O O O O O O O Si O O O O Hf O Hf Hf O O Hf O O Hf O O O O O O O O O Hf O O O O Hf Hf O Hf Hf Hf O O Hf O Hf O O Hf Hf Hf O Hf O Hf Hf O Hf O O O O O O O O O O O O Hf O O Hf O O Hf Hf O O O O Nb O O Nb O Lu Lu O O O", "tags": "001111010100100111101010100001111000001110011111100001000101111000001001212112212111211222221112121212211222212222211212111111122121111222211212111111111111", "positions_angstrom": [[3.792, 8.636, 7.815], [7.759, 6.128, 6.082], [8.558, 1.194, 8.877], [4.136, 6.66, 14.436], [10.18, 8.915, 8.914], [9.971, 9.775, 11.776], [2.529, 9.743, 5.886], [4.264, 5.039, 10.025], [0.84, 8.974, 7.689], [9.562, 7.453, 8.867], [9.82, 1.981, 8.218], [0.315, 0.647, 6.198], [0.173, 9.087, 10.462], [5.934, 2.507, 5.792], [5.158, 8.145, 8.556], [4.286, 9.001, 11.217], [9.149, 4.292, 12.527], [3.211, 0.882, 9.293], [5.342, 2.763, 10.58], [5.305, 6.587, 8.174], [2.883, 0.475, 14.537], [7.894, 6.068, 7.693], [5.206, 4.283, 11.132], [7.062, 10.428, 5.746], [7.76, 2.015, 10.004], [6.581, 5.103, 5.634], [7.075, 1.338, 7.944], [5.059, 8.904, 5.509], [7.426, 7.683, 5.673], [5.177, 8.157, 10.143], [2.266, 5.268, 13.481], [5.492, 9.428, 12.332], [8.219, 5.23, 11.586], [0.003, 4.905, 6.221], [1.467, 10.311, 6.971], [2.9, 5.617, 6.015], [6.392, 8.9, 7.814], [5.436, 4.038, 6.099], [2.508, 0.813, 12.976], [4.576, 4.537, 12.592], [6.184, 0.252, 10.404], [0.161, 3.307, 6.068], [8.515, 2.015, 5.895], [6.713, 4.841, 11.236], [4.19, 1.381, 14.975], [3.157, 8.17, 11.937], [2.395, 1.768, 10.422], [6.8, 10.418, 11.888], [6.017, 1.647, 9.58], [7.073, 1.446, 6.325], [10.377, 5.223, 7.82], [4.625, 1.343, 8.523], [3.629, 8.592, 6.179], [8.959, 5.271, 10.132], [6.535, 8.962, 6.175], [9.963, 1.967, 6.598], [4.356, 5.309, 8.439], [0.18, 0.739, 11.803], [9.2, 5.596, 5.5], [1.607, 1.564, 11.835], [3.545, 10.097, 10.235], [3.85, 5.11, 13.936], [9.049, 10.14, 8.785], [1.372, 5.433, 5.547], [4.016, 4.548, 5.428], [2.956, 5.472, 7.641], [5.168, 4.098, 7.715], [2.117, 0.875, 8.044], [8.329, 9.784, 11.673], [3.246, 7.139, 5.607], [9.157, 5.873, 8.673], [6.853, 0.863, 13.166], [4.274, 7.434, 22.572], [0.593, 6.146, 18.05], [0.777, 10.248, 22.527], [5.928, 10.377, 18.304], [2.624, 9.148, 17.116], [0.776, 3.628, 21.037], [4.277, 8.88, 21.05], [7.74, 1.039, 18.748], [6.028, 5.043, 20.555], [2.426, 4.861, 18.385], [7.987, 6.276, 18.152], [5.699, 9.089, 16.621], [4.275, 3.628, 21.039], [5.764, 6.636, 16.992], [0.73, 3.808, 18.98], [6.028, 10.293, 20.565], [0.775, 4.994, 22.512], [7.774, 10.248, 22.526], [7.778, 4.995, 22.512], [2.526, 5.042, 20.556], [0.371, 3.479, 14.875], [10.297, 8.862, 13.119], [2.626, 10.488, 18.525], [7.773, 2.19, 22.568], [9.456, 3.608, 16.996], [7.773, 7.435, 22.571], [6.2, 3.704, 16.923], [6.025, 6.29, 22.142], [7.53, 7.824, 16.806], [4.274, 2.188, 22.57], [0.776, 8.882, 21.052], [0.631, 2.271, 16.613], [7.805, 2.366, 17.299], [2.527, 2.513, 20.755], [9.526, 7.767, 20.76], [7.776, 8.881, 21.051], [9.525, 10.294, 20.57], [6.148, 5.15, 18.322], [6.025, 7.767, 20.759], [2.525, 10.294, 20.568], [9.525, 6.289, 22.142], [9.524, 1.046, 22.151], [2.525, 6.29, 22.142], [0.771, 9.1, 18.96], [9.528, 4.962, 18.454], [0.776, 2.19, 22.567], [9.521, 10.318, 18.331], [6.025, 1.043, 22.149], [9.616, 8.744, 16.975], [0.965, 7.907, 17.217], [1.789, 7.508, 15.492], [4.344, 9.28, 19.02], [1.216, 3.084, 12.235], [0.024, 6.336, 13.482], [9.343, 1.093, 16.708], [9.525, 2.515, 20.756], [4.28, 10.246, 22.524], [7.585, 8.722, 14.72], [4.277, 4.994, 22.512], [3.103, 6.541, 17.57], [7.737, 3.81, 18.93], [0.855, 1.029, 18.255], [3.958, 7.732, 16.19], [9.526, 5.042, 20.555], [6.024, 2.514, 20.756], [7.774, 3.629, 21.038], [2.526, 7.768, 20.76], [4.33, 4.18, 18.799], [4.438, 2.694, 16.504], [2.526, 1.045, 22.15], [7.613, 9.043, 18.586], [0.776, 7.434, 22.571], [1.66, 0.928, 15.504], [2.444, 3.285, 17.047], [8.877, 7.548, 13.877], [8.084, 6.67, 12.412], [4.177, 1.203, 18.041], [0.424, 4.396, 13.348], [3.577, 9.482, 14.646], [5.837, 10.339, 14.703], [1.928, 7.5, 13.436], [4.147, 4.124, 15.151], [8.735, 6.639, 15.472], [6.317, 1.164, 16.517]]}, "structure_after_r2SCAN": {"cell_angstrom": [10.5, 10.5, 28.0], "elements": "O Si Si O Si Si O O O O O O O O Si Si O Si O O Si O Si O O O O O O O O O Si Si Si Si O Si O O O O O O O O O Si Si Si O O Si O Si Si Si O O Si O Si O O O O O O O O Si O O O O Hf O Hf Hf O O Hf O O Hf O O O O O O O O O Hf O O O O Hf Hf O Hf Hf Hf O O Hf O Hf O O Hf Hf Hf O Hf O Hf Hf O Hf O O O O O O O O O O O O Hf O O Hf O O Hf Hf O O O O Nb O O Nb O Lu Lu O O O", "tags": "001111010100100111101010100001111000001110011111100001000101111000001001212112212111211222221112121212211222212222211212111111122121111222211212111111111111", "positions_angstrom": [[3.792, 8.636, 7.815], [7.759, 6.128, 6.082], [8.563, 1.196, 8.884], [3.99, 6.72, 14.166], [10.176, 8.908, 8.889], [9.892, 9.826, 11.661], [2.529, 9.743, 5.886], [4.169, 4.991, 9.997], [0.84, 8.974, 7.689], [9.552, 7.453, 8.853], [9.82, 1.981, 8.218], [0.315, 0.647, 6.198], [0.167, 9.062, 10.439], [5.934, 2.507, 5.792], [5.158, 8.145, 8.556], [4.236, 9.019, 11.14], [8.909, 4.314, 12.525], [3.203, 0.934, 9.271], [5.304, 2.698, 10.567], [5.305, 6.587, 8.174], [2.624, 0.542, 14.318], [7.894, 6.068, 7.693], [5.128, 4.226, 11.069], [7.062, 10.428, 5.746], [7.749, 2.002, 10.009], [6.581, 5.103, 5.634], [7.075, 1.338, 7.944], [5.059, 8.904, 5.509], [7.426, 7.683, 5.673], [5.187, 8.179, 10.13], [2.118, 5.351, 13.122], [5.403, 9.479, 12.266], [8.077, 5.249, 11.501], [0.003, 4.905, 6.221], [1.467, 10.311, 6.971], [2.9, 5.617, 6.015], [6.392, 8.9, 7.814], [5.436, 4.038, 6.099], [2.194, 0.916, 12.794], [4.52, 4.468, 12.534], [6.191, 0.195, 10.288], [0.161, 3.307, 6.068], [8.515, 2.015, 5.895], [6.61, 4.84, 11.054], [3.942, 1.458, 14.694], [3.091, 8.127, 11.725], [2.338, 1.86, 10.317], [6.758, 10.406, 11.782], [6.015, 1.629, 9.541], [7.073, 1.446, 6.325], [10.377, 5.223, 7.82], [4.625, 1.343, 8.523], [3.629, 8.592, 6.179], [8.953, 5.264, 10.125], [6.535, 8.962, 6.175], [9.963, 1.967, 6.598], [4.356, 5.309, 8.439], [-0.036, 0.838, 11.512], [9.2, 5.596, 5.5], [1.386, 1.677, 11.613], [3.52, 10.168, 10.228], [3.651, 5.179, 13.716], [9.046, 10.138, 8.775], [1.372, 5.433, 5.547], [4.016, 4.548, 5.428], [2.956, 5.472, 7.641], [5.168, 4.098, 7.715], [2.117, 0.875, 8.044], [8.253, 9.694, 11.603], [3.246, 7.139, 5.607], [9.157, 5.873, 8.673], [6.802, 0.907, 13.009], [4.012, 7.421, 22.162], [0.36, 6.134, 17.663], [0.515, 10.235, 22.117], [5.668, 10.404, 17.949], [2.347, 9.16, 16.748], [0.514, 3.615, 20.627], [4.015, 8.867, 20.64], [7.498, 1.052, 18.389], [5.766, 5.03, 20.145], [2.172, 4.882, 18.007], [7.739, 6.29, 17.776], [5.47, 9.128, 16.272], [4.013, 3.614, 20.629], [5.528, 6.683, 16.652], [0.445, 3.78, 18.546], [5.766, 10.28, 20.155], [0.513, 4.981, 22.102], [7.512, 10.235, 22.116], [7.516, 4.982, 22.102], [2.264, 5.029, 20.146], [0.366, 3.614, 14.669], [10.24, 8.985, 13.034], [2.361, 10.514, 18.128], [7.511, 2.177, 22.158], [9.175, 3.655, 16.576], [7.511, 7.422, 22.16], [5.992, 3.758, 16.52], [5.763, 6.277, 21.732], [7.296, 7.861, 16.468], [4.012, 2.175, 22.16], [0.514, 8.869, 20.642], [0.381, 2.348, 16.385], [7.562, 2.38, 16.931], [2.265, 2.5, 20.345], [9.264, 7.754, 20.35], [7.514, 8.868, 20.641], [9.263, 10.281, 20.16], [5.905, 5.172, 17.928], [5.763, 7.754, 20.349], [2.263, 10.281, 20.158], [9.263, 6.276, 21.732], [9.262, 1.034, 21.741], [2.263, 6.277, 21.732], [0.517, 9.084, 18.572], [9.268, 4.985, 18.044], [0.514, 2.177, 22.156], [9.281, 10.341, 17.958], [5.763, 1.03, 21.739], [9.375, 8.778, 16.598], [0.706, 7.908, 16.843], [1.602, 7.438, 15.182], [4.082, 9.266, 18.614], [0.931, 3.194, 11.928], [-0.161, 6.425, 13.109], [9.117, 1.127, 16.369], [9.263, 2.502, 20.346], [4.018, 10.233, 22.114], [7.385, 8.763, 14.449], [4.015, 4.981, 22.102], [2.882, 6.575, 17.288], [7.494, 3.817, 18.536], [0.574, 1.042, 17.992], [3.733, 7.763, 15.906], [9.264, 5.029, 20.144], [5.762, 2.502, 20.346], [7.512, 3.616, 20.627], [2.264, 7.755, 20.35], [4.1, 4.163, 18.376], [4.201, 2.756, 16.239], [2.264, 1.032, 21.74], [7.37, 9.045, 18.227], [0.514, 7.421, 22.161], [1.44, 0.948, 15.343], [2.218, 3.24, 16.793], [8.719, 7.644, 13.622], [7.876, 6.73, 12.215], [3.945, 1.212, 17.734], [0.261, 4.486, 13.123], [3.313, 9.55, 14.346], [5.573, 10.396, 14.422], [1.721, 7.584, 13.132], [3.779, 4.246, 15.001], [8.585, 6.672, 15.164], [6.053, 1.201, 16.207]]}, "run_times": ["melt and quench of 2 cells with the learned potential PET-MAD, 64 runs (156 atoms): 2,317 to 8,830 s each on 4 vCPUs (AMD EPYC, Intel Xeon).", "r²SCAN relaxation, 128 runs (156 atoms): 82 to 700 s each on 16 vCPUs (AMD EPYC, Intel Xeon).", "HSE06 single point, 4 runs (156 atoms): 394 to 645 s each on 16 vCPUs (AMD EPYC, Intel Xeon)."]}